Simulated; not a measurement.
{"formula": "CuZn2AlSe4", "space_group": "I-42m", "property": "point defect", "of": {"defect": "Se vacancy"}, "method": {"name": "HSE06 supercell at one k-point, with the atoms held where r²SCAN left them after a search in PBEsol, and corrected for its size", "program": "VASP 6.6.1, with our DFT code for the band gap and the permittivities, and pydefect 0.10.1 for the correction", "known_error": "Seven anion vacancies' levels were 0.5 eV from measured ones on average."}, "notes": ["Only the nearest neighbours are listed, so longer bonds may be left out.", "The remaining notes are on the crystal's structure and ground state.", "r²SCAN puts Cu's and Ag's filled d levels too high, so such a compound's gap is typically 0.6 to 1.1 eV too narrow, and can close."], "caution": "Some of these results are doubtful; see the notes after them.", "structure": {"cell": {"a": 5.633, "c": 11.182}, "sites": [["Cu", "2a", 0, 0, 0], ["Zn", "4d", 0, 0.5, 0.25], ["Al", "2b", 0, 0, 0.5], ["Se", "8i", 0.2485, 0.2485, 0.3781]], "relaxed_in": "r²SCAN", "starting_structure": "a calculated one, made by putting other elements into a structure from the Materials Project or the Crystallography Open Database and relaxing it with the learned potential PET-OMat"}, "values": {"host_band_gap_eV": 2.24, "stable_charges": [2, 0, -1, -2], "transition_levels": [{"charges": "+2/0", "above_valence_band_eV": 0.87, "below_conduction_band_eV": 1.37}, {"charges": "0/-1", "above_valence_band_eV": 1.86, "below_conduction_band_eV": 0.38}, {"charges": "-1/-2", "above_valence_band_eV": 2.23, "below_conduction_band_eV": 0.01}]}, "ground_state": {"method": "r²SCAN", "program": "our DFT code", "energy_above_hull_meV_per_atom": 0, "magnetic_order": "none"}, "notes_on_the_results": {"notes": ["Charges from +2 to −4 were calculated, in a supercell of 48 atoms whose images lie 10.5 Å apart. There, at one mean-value k-point, away from Γ, VASP relaxed 20 defect structures with PBEsol, and then, with r²SCAN, the best at each charge that the defect held. A relaxation stops, often at its first step in the second functional, once it is predicted to gain under 4 meV more in the first or 8 meV in the second, and that gain is counted. One that runs out of steps may have up to 50 meV left. The size correction (after Kumagai and Oba) uses a static permittivity of 9.3.", "VASP then ran HSE06 on five of the defect's structures and on the perfect cell, with the atoms held. Those are the states that were stable in r²SCAN or might become so, and the hybrid hasn't tested any other charge. The valence-band top is the perfect cell's highest level, moved by r²SCAN's step from its k-point to the true top, and the gap of 2.2 eV is HSE06's by our DFT code.", "As the Fermi level rises through the gap, the defect's charge goes from +2 to 0, then −1, then −2. (+2/0) lies 0.87 eV above the valence-band top and 1.37 eV below the conduction-band bottom. It takes more than one electron at once (negative U), and there the charge +1 lies 0.75 eV higher. (0/−1) lies 1.86 eV above the valence-band top and 0.38 eV below the conduction-band bottom. (−1/−2) lies 2.23 eV above the valence-band top and 0.01 eV below the conduction-band bottom.", "Counting from the valence-band top, the study from r²SCAN's energies, in the same gap, has (+2/0) at 0.76 eV; (0/−1) at 1.76 eV; (−1/−2) at 2.19 eV.", "At a charge of +2, its nearest Al (at first 2.40 Å away) moves about 0.75 Å outwards, its nearest Cu (at first 2.42 Å away) moves about 0.6 Å outwards, and its 2 nearest Zn (at first 2.45 Å away) move about 0.65 Å outwards. At a charge of 0, one Cu atom nearby moves 1.3 Å towards the site, and then has 1 Al at 2.61 Å, 2 Zn at 2.69 Å and 3 Se at 2.86 to 3.07 Å. At a charge of −1, with one unpaired electron and 59% of the atoms' spin on one Cu, one Al and two Zn, one Cu atom nearby moves 1.5 Å towards the site, and then has 1 Al at 2.46 Å, 2 Zn at 2.54 Å and 2 Se at 2.93 Å. At a charge of −2, one Zn atom nearby moves 1.7 Å towards the site, and then has 1 Al at 2.47 Å, 1 Cu at 2.52 Å, 1 Zn at 2.60 Å and 1 Se at 2.91 Å, while one other Zn atom moves 1.3 Å.", "That near the conduction-band bottom, and at so high a charge, (−1/−2) may not lie in the gap at all, given the error of the correction for the cell's size."]}, "run_times": {"this_property": ["Our DFT code, r²SCAN single point (8 atoms, 75 k-points): 11 s on 4 vCPUs (AMD EPYC).", "Our DFT code, HSE06 single point (8 atoms, 75 k-points): 30 s on 16 vCPUs (AMD EPYC).", "Our DFT code, r²SCAN single point with band energies (8 atoms, 5×5×5 k-mesh, bands at 4 k-points): 12 s on 4 vCPUs (AMD EPYC).", "Our DFT code, r²SCAN DFPT Γ-point phonons, permittivity and Born charges with their ground state (8 atoms, 147 k-points, further k-points of its own for the field's response): 46 s on 16 vCPUs (AMD EPYC).", "pydefect, finite-size charge corrections, 30 runs: 2 to 3 s each on 4 vCPUs, summing to 70 s.", "Its runs, timed or not, include those on the perfect crystal, and the semilocal search for the defect's structures."]}}